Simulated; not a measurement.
{"formula": "La2Pt6AlB", "space_group": "I4mm", "property": "electric field gradients and quadrupole couplings", "method": {"name": "r²SCAN", "program": "dft", "known_error": "These runs use's own PAW data, which differ from the ground state's."}, "notes": ["The gradients are for atoms at rest. Vzz is the tensor's principal value of largest size. A coupling is the size of eQVzz/h, for the isotope's tabulated quadrupole moment Q (Stone, IAEA, INDC(NDS)-0833, 2021). A site's number counts its element's sites in the structure's order.", "Spin–orbit coupling is left out, which can move the gradients at and beside Pt. In our tests it moved some heavy elements' by next to nothing, and Bi's in Bi₂Se₃ by over half."], "caution": "Some of these results are doubtful; see the notes after them.", "structure": {"cell": {"a": 5.866, "c": 10.568}, "sites": [["La", "4b", 0, 0.5, 0], ["Pt", "2a", 0, 0, 0.0574], ["Pt", "2a", 0, 0, 0.5659], ["Pt", "8c", 0.2364, 0.2364, 0.7501], ["Al", "2a", 0, 0, 0.3449], ["B", "2a", 0, 0, 0.8555]], "relaxed_in": "r²SCAN", "starting_structure": "a calculated one from the Alexandria database"}, "values": {"sites": {"La": {"Vzz_1e21_V_per_m2": 2.19, "asymmetry": 0.06, "isotope": "139La", "quadrupole_coupling_size_MHz": 10.9, "highest_NQR_line_MHz": 2.34}, "Pt1": {"Vzz_1e21_V_per_m2": -39.1, "asymmetry": 0.0, "Vzz_axis": "along c (towards a neighbouring B)"}, "Pt2": {"Vzz_1e21_V_per_m2": -30.7, "asymmetry": 0.0, "Vzz_axis": "along c (towards a neighbouring Al)"}, "Pt3": {"Vzz_1e21_V_per_m2": 18.3, "asymmetry": 0.48, "Vzz_axis": "along c"}, "Al": {"Vzz_1e21_V_per_m2": -1.4, "asymmetry": 0.0, "isotope": "27Al", "quadrupole_coupling_size_MHz": 4.96, "highest_NQR_line_MHz": 1.49}, "B": {"Vzz_1e21_V_per_m2": -0.8, "asymmetry": 0.0, "isotope": "11B", "quadrupole_coupling_size_MHz": 0.784, "highest_NQR_line_MHz": 0.392}}}, "ground_state": {"method": "r²SCAN", "program": "dft", "energy_above_hull_meV_per_atom": 42, "magnetic_order": "none"}, "notes_on_the_results": {"notes": ["By Löwdin's projections in the DFT code, Pt1's d orbitals hold 8.94 electrons, and dxy + dx²−y² − (dxz + dyz)/2 − dz² is +0.15, with z along the axis of Vzz; Pt2's d orbitals hold 9.04 electrons, and dxy + dx²−y² − (dxz + dyz)/2 − dz² is +0.04, with z along the axis of Vzz; Pt3's d orbitals hold 9.01 electrons, and dxy + dx²−y² − (dxz + dyz)/2 − dz² is −0.08, with z along the axis of Vzz. These counts move charge from anions to cations, so they compare only between sites with like neighbours, and to about 0.03 electron. A positive imbalance makes Vzz more positive, but uneven p orbitals, which aren't counted, often outweigh it.", "The gradient at Pt1, Pt2 and Pt3 is what is left of large parts that cancel.", "At La, Al and B, a coarser mesh of k-points may change the gradient by up to a quarter, or by 0.04 × 10²¹ V/m² where it is small.", "We haven't compared a gradient at Pt1, Pt2 and Pt3 with measurement, so the known error doesn't cover it."]}, "run_times": {"this_property": ["r²SCAN single point with electric field gradients (10 atoms, 2,304 k-points): 2.1 min on 4 vCPUs (Intel Xeon).", "r²SCAN single point with electric field gradients on a coarser k-mesh as a check (10 atoms, 1,024 k-points): 36 s on 4 vCPUs (Intel Xeon).", "r²SCAN single point (10 atoms, 600 k-points): 44 s on 4 vCPUs (AMD EPYC).", "Together these used 14 vCPU-minutes."]}}